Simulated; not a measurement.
{"film": "amorphous In–Ga–Zn oxide (In:Ga:Zn = 1:3:6)", "defect": "one added H", "method": "Plane-wave PAW DFT in VASP 6.6.1, with the potentials In_d, Ga_d_GW, Zn, O and H, at 450 eV, in a periodic amorphous cell of about 72 metal atoms, made self-consistent at the one k-point (¼, ¼, ¼). Each run begins with a rough one in PBEsol, which in a charged cell gives a BRMIX warning, as it starts from neutral atoms. Every run is a single point at a structure that r²SCAN relaxed in our DFT code, in a cell that a learned potential had quenched. A defect's structure is a minimum from a search about one site. It needn't be the lowest there, nor its charge the stable one. The cell has one defect for about 100 O, and a uniform background cancels any charge. Its O are matched to the perfect film's by the least movement, which also names any vacant site, and a distance from the defect is from the nearest of that site and its H. r²SCAN and LAK are meta-GGAs, and HSE06 is a screened hybrid. A shift is a core electron's binding energy, as XPS sees it, less its element's mean in the perfect cell. An initial-state shift has no hole, and is that of the depth of r²SCAN's 1s level, for the metals too. A shift with the hole comes from the cost in total energy of taking an electron from one atom's O 1s, In 3d, Ga 2p or Zn 2p shell and out of the cell, while the valence electrons relax, without spin, and the atoms and the other core electrons are held. That cost less the 1s level's depth is set against its mean over eight O, or two atoms of that metal, drawn at random from the perfect cell, and the difference is added to the initial-state shift. A defect's cell is aligned with the perfect one on the levels of the half of the atoms that lie furthest from the defect. The atoms described are any hydroxyl's O, the nearest metal to any H on metal and, where electrons are trapped, the nearby metal or pair of metals whose spheres gain most s electrons in r²SCAN. Beside an H, those must also match the metals that hold the electrons in our DFT code. If that leaves no O or no metal, the most changed one is added, which is that within 4 Å whose 1s level the defect moves most, up or down. In, Ga and Zn count as bonded to O within 2.65, 2.35 and 2.5 Å, and to H within 2.45, 2.2 and 2.25, and H to O within 1.3.", "film's_making": "The film is modelled by 8 cubic, periodic and stoichiometric cells of 154 atoms, with no surface and no hydrogen of their own. A learned potential cooled each from a melt, at 10 K/ps from 1,900 to 700 K, at no pressure. r²SCAN relaxed the cells to zero pressure, though a cube keeps a shear stress of about 1 GPa, and aged them: it put a vacancy (neutral, and +2) or a proton at each O, or a hydride beside each metal atom, relaxed, undid that and relaxed again, and kept any form that was over 0.04 eV lower with no O–O or metal–metal bond. A wider search can still find lower ones. A sputtered or ALD film isn't made so, and its structure may differ.", "known_errors": "An initial-state shift can have the wrong sign beside a defect: in our first 450 or so defects, r²SCAN's hole added 0.4 to 1.0 eV at a hydroxyl, and took 0.3 to 1.0 eV from a metal with trapped electrons, 0.2 ± 0.1 from a hydride's metal and 0.1 ± 0.2 from an O beside a vacancy. Beside a charged defect that was alone, with no free carriers, the shifts would be roughly 0.2 eV higher for each positive charge and lower for each negative one, which can be 100% of them, and that isn't added. The few drawn atoms leave the zero of the shifts with a hole unsure by about 0.04 eV, or 8% of a shift of 0.5 eV. In five defects' cells, a cutoff of 600 eV or four k-points moved r²SCAN's shifts by at most 0.01 eV, or 2% of their mean size. Between gases, such shifts were within about 5% of those of PySCF with all electrons, though each metal had only two or three gases. No larger cell was tried, and no second code has repeated a film.", "lab_check": "Against hydroxyls' measured O 1s shifts in eight crystalline hydroxides and oxyhydroxides, r²SCAN's were 14% (0.16 eV) off on average, mostly too small, which passes our bar of 25%. LAK's and HSE06's were 12% off. In amorphous InGaZnO₄, ZnGa₂O₄ and ZnAl₂O₄, seven separations of O 1s from a metal's line, less the same in that metal's own oxide, were 92% (0.23 eV) off in r²SCAN, which misses that bar, though the sources themselves scatter by 0.1 to 0.3 eV. The shifts of metal–metal bonds in GaSe and InSe had the right sign and were 33% too small, but are too few for a test. No shift at a vacancy or a hydride was checked.", "series": "XPS shifts: added H atoms in amorphous In–Ga–Zn oxide (In:Ga:Zn = 1:3:6)", "cell": {"name": "cell 8, site 103", "atoms_with_no_defect": "In7 Ga21 Zn42 O84", "side_Å": 12.48, "film's_density_g/cm³": 5.44}, "charge": "−1", "hydrogen_is": "a hydroxyl", "atoms_within_4_Å_of_the_defect_or_described_below,_by_their_numbers_in_this_cell,_xyz_in_Å": "H 154: 0.00 0.00 0.00; O 111: -0.12 0.00 -0.96; O 102: 1.42 -0.04 1.60; Zn 33: -0.75 1.86 -1.41; Ga 16: 2.42 -0.54 0.14; Zn 59: -0.21 -0.65 2.44; O 100: -0.80 2.43 0.57; Ga 24: 0.46 -1.60 -2.10; O 121: 1.80 -1.98 -0.76; Zn 31: -1.51 1.49 2.13; O 79: -0.55 -2.55 1.57; Zn 60: -2.02 -2.46 0.19; O 81: -0.66 -3.00 -1.17; O 103: 3.16 0.83 -0.85; Zn 62: 0.76 -3.32 0.23; O 128: -3.07 -1.29 -0.97; Zn 53: 0.91 3.29 0.62; O 134: 0.86 2.08 -2.67; O 144: -0.83 -0.84 -3.32; O 73: -2.88 1.28 -1.63; Zn 54: -2.51 -0.38 -2.57; Ga 19: 2.44 1.07 -2.50; O 82: 1.82 -0.51 -3.20; In 1: -3.77 0.21 0.28; Zn 34: -2.41 -0.38 3.63", "about_this_form": ["Its H is bonded as at charge +1, and metals nearby trap the two further electrons. Except in Ga-rich films with no In, such forms nearly always lie over their site's form at +1 in HSE06, even with the Fermi level at the conduction edge.", "The film doesn't go back once this defect is undone, so its changes include a lasting rearrangement."], "atoms": [{"line": "O 1s of atom 111", "is": "a hydroxyl's O", "neighbours_(and_how_many_O_each_metal_has)": "Zn at 2.01 Å (5 O), Ga at 2.06 Å (6 O); H at 0.967 Å", "from_the_defect_Å": 0.97, "in_the_perfect_film": "Zn at 1.90 Å (4 O), Zn at 1.98 Å (4 O), Zn at 2.02 Å (4 O), In at 2.21 Å (5 O)", "moved_from_there_Å": 3.34, "initial-state_shift_in_r²SCAN_eV": -0.05, "of_which_the_change_from_the_perfect_film_eV": 0.29, "shift_with_the_hole_eV": {"r²SCAN": 0.61, "LAK": 0.78, "HSE06": 0.6}}, {"line": "Zn 2p of atom 59", "is": "a metal with a share of the trapped electrons", "neighbours": "O at 1.93, 2.02 and 2.12 Å; nearest metal Zn at 2.51 Å", "from_the_defect_Å": 2.54, "in_the_perfect_film": "O at 1.90, 1.92, 2.03 and 2.07 Å; nearest metal In at 3.07 Å", "moved_from_there_Å": 0.51, "s_electrons_gained_in_r²SCAN": 0.09, "initial-state_shift_in_r²SCAN_eV": 0.74, "of_which_the_change_from_the_perfect_film_eV": 0.83, "shift_with_the_hole_eV": {"r²SCAN": -0.01, "LAK": -0.04, "HSE06": -0.04}}, {"line": "Zn 2p of atom 34", "is": "a metal with a share of the trapped electrons", "neighbours": "O at 1.99, 2.05 and 2.05 Å; nearest metal Zn at 2.51 Å", "from_the_defect_Å": 4.37, "in_the_perfect_film": "O at 1.98, 1.99, 2.00 and 2.03 Å; nearest metal Ga at 2.93 Å", "moved_from_there_Å": 0.18, "s_electrons_gained_in_r²SCAN": 0.06, "initial-state_shift_in_r²SCAN_eV": 0.59, "of_which_the_change_from_the_perfect_film_eV": 0.72, "shift_with_the_hole_eV": {"r²SCAN": -0.01, "LAK": -0.02, "HSE06": -0.02}}], "other_atoms_within_4_Å": {"columns": "the atom (and its neighbours), its distance from the defect in Å, its initial-state shift in r²SCAN, and the change in that from the perfect film, in eV", "rows": ["O 102 (InGaZn) 2.14 -0.40 -0.21", "Zn 33 (5 O, was 4 O) 2.45 -0.21 0.08", "Ga 16 (4 O) 2.48 -0.29 0.18", "O 100 (GaZn3, was Zn3) 2.62 -0.22 0.43", "Ga 24 (6 O, was 5 O) 2.68 -0.30 -0.22", "O 121 (Ga2Zn) 2.79 -0.33 -0.26", "Zn 31 (3 O, was 4 O) 3.00 0.44 0.79", "O 79 (GaZn3) 3.04 0.57 0.07", "Zn 60 (4 O) 3.18 0.18 0.04", "O 81 (GaZn3) 3.29 -0.20 -0.05", "O 103 (Ga2Zn) 3.37 0.07 -0.07", "Zn 62 (4 O) 3.42 0.32 0.03", "O 128 (In2Zn2) 3.47 -0.20 0.14", "Zn 53 (4 O) 3.47 0.04 0.26", "O 134 (GaZn3) 3.49 0.15 -0.24", "O 144 (GaZn3) 3.52 -0.35 -0.35", "O 73 (InGaZn2, was GaZn2) 3.55 -0.04 0.21", "Zn 54 (4 O) 3.61 -0.27 0.19", "Ga 19 (4 O) 3.65 -0.02 -0.10", "O 82 (InGa2Zn) 3.72 -0.26 -0.08", "In 1 (5 O) 3.78 0.39 0.47"]}, "initial-state_shifts_in_r²SCAN_of_the_cell's_83_O_other_than_a_hydroxyl's": {"mean_change_from_the_perfect_film_of_the_11_within_4_Å_eV": -0.04, "greatest_eV": {"here": 1.17, "at_the_same_sites_in_the_perfect_film": 1.15}, "number_over_+0.8_eV": {"here": 1, "at_the_same_sites_in_the_perfect_film": 1}}, "rough_addition_to_the_shifts_beside_the_defect_if_it_were_alone,_with_no_background_or_free_carriers,_as_a_point_charge_in_the_film's_calculated_static_permittivity_eV": -0.23, "mean_seconds_for_one_hole_on_16_vCPUs,_with_the_last_two_starting_from_r²SCAN's_orbitals": {"the start in PBEsol": 240, "r²SCAN": 324, "LAK": 441, "HSE06": 2385}, "run_times": ["r²SCAN ground state, with core levels and field gradients, in VASP, 2 runs (154 to 155 atoms): 483 to 494 s each on 16 vCPUs (AMD EPYC, Intel Xeon).", "single points with a core hole in r²SCAN, then LAK, then HSE06, in VASP, 3 runs (155 atoms): 3,113 to 3,744 s each on 16 vCPUs (AMD EPYC).", "LAK ground state, with core levels and field gradients, in VASP (155 atoms): 832 s on 16 vCPUs (AMD EPYC).", "HSE06 ground state, with core levels and field gradients, in VASP (155 atoms): 3,050 s on 16 vCPUs (AMD EPYC)."]}